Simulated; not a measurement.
{"formula": "C6H10O6", "space_group": "C2", "property": "band gap", "method": {"name": "HSE06, without phonons or spin–orbit coupling, but for the values that name the coupling", "program": "dft", "known_error": "In our tests on crystals of molecules or rare-gas atoms, HSE06's gap was 2 to 4.6 eV narrower than our G₀W₀'s and 3.8 narrower than one measured band gap, though 0.3 above one edge of absorption."}, "notes": ["Coordinates of k are in the reciprocal axes of the conventional cell."], "values": {"band_gap_eV": 6.07, "gap_type": "direct", "valence_top_at": "zone-boundary point k = (0.5, 0.5, −0.5)", "conduction_bottom_at": "zone-boundary point k = (0.5, 0.5, −0.5)", "least_direct_gap_eV": 6.07, "band_gap_with_spin_orbit_eV": 6.07}, "structure": {"cell": {"a": 14.777, "b": 4.208, "c": 6.864, "beta": 117.64}, "sites": [["C", "4c", 0.0498, 0, 0.1073], ["C", "4c", 0.1122, 0.8133, 0.4695], ["C", "4c", 0.14, 0.9867, 0.0582], ["H", "4c", 0.0546, 0.2314, 0.186], ["H", "4c", 0.0871, 1.033, 0.5152], ["H", "4c", 0.1023, 0.6161, 0.5607], ["H", "4c", 0.1976, 0.2252, 0.8989], ["H", "4c", 0.1929, 0.8342, 0.5101], ["O", "4c", 0.0501, 0.7488, 0.242], ["O", "4c", 0.1328, 0.1988, 0.9125], ["O", "4c", 0.2115, 0.8026, 0.1529]], "relaxed_in": "r²SCAN+rVV10", "starting_structure": "a measured one from the Crystallography Open Database"}, "ground_state": {"method": "r²SCAN+rVV10", "program": "dft", "energy_above_hull_meV_per_atom": 216, "band_gap_eV": 4.73, "magnetic_order": "none"}, "notes_on_the_results": {"notes": ["The conduction bands are as low at a point near k = (1, 0.45, −0.5), to within 0.01 eV.", "Spin–orbit coupling doesn't change the gap in r²SCAN on this structure, and so is taken not to change HSE06's.", "The remaining notes are on the crystal's structure and ground state.", "Its volume ends 7% smaller than in the measured structure from which it began. The calculation leaves out thermal and zero-point expansion."]}, "run_times": {"this_property": ["HSE06 single point with band energies (22 atoms, 36 k-points, bands at 5 k-points): 13 s on 16 vCPUs (AMD EPYC).", "r²SCAN single point (22 atoms, 48 k-points): 9 s on 4 vCPUs (AMD EPYC).", "r²SCAN single point (22 atoms, 192 k-points): 5 s on 16 vCPUs (AMD EPYC).", "r²SCAN single point with band energies, 2 runs (22 atoms, 48 k-points): 5 s (bands at 46 k-points) and 11 s (bands at 104 k-points) on 16 vCPUs (AMD EPYC).", "r²SCAN+SOC single point with band energies (22 atoms, 48 k-points, with a search for the band edges over many further k-points): 24 s on 16 vCPUs (AMD EPYC).", "Together these used 16 vCPU-minutes.", "Of these, the runs added for a study of the band edges with spin–orbit coupling (methods run: r²SCAN, r²SCAN+SOC) used 13 vCPU-minutes.", "A calculation may also rest on runs that weren't added for it."]}}